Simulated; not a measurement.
{"series": "H₂O splitting across the bonds of organosilicate glass (SiCOH) with one methyl group to three Si", "what_changes": "the bond", "about": "These values are gathered from the members' own records, and the series may have further members that aren't given here. A pair of members is compared in the methods that have both. The methods disagree on it if two put it in opposite orders, each by more than any stated margin, and it's otherwise too close to tell if one is within that margin. Signs are counted likewise. A percentage is null where the mean size is within the margin. Agreement between methods doesn't show that they're right.", "quantities": [{"quantity": "the lowest top over the free gas, in eV", "methods_and_checks": ["Plane-wave PAW DFT in VASP 6.6.1, at Γ, in periodic amorphous cells with no surface, which a learned potential quenched or annealed and DFT relaxed. The learned potential PET-MAD searched the bonds, and r²SCAN+rVV10 repeated a few. The other methods are single points at its structures. A molecule H–Y splits across a bond M–X, to give M–Y and X–H. It reacts, with no second one to help it, and energies have no zero-point term. A top is a path's highest saddle, and its barrier counts from the lowest minimum found before it, inside the film. A lowest value is among the few bonds that DFT repeated, and a typical one is a mean over about three near the potential's median. Energies over the free gas include the strain of making room in a cell of fixed volume, which a surface would spare, and which can outweigh the bonds' own energies in a dense film or for a large molecule. At a metal, Y usually ends among several cations, of which M is only one and needn't be the nearest, so a film's different bonds can give much the same products. In a silicate X may have no second Si, so that the reaction there cuts no bridge between two Si. These reactions missed our thin check against measurements: the lowest energies of reaction were about 1.1 eV (530%) too low, the measured ones lay between our lowest and typical ones, and one of three orders was wrong. In small molecules all four functionals put such tops about 0.2 eV (15%) under CCSD(T)'s, so their agreement doesn't bound the error. A typical value is also unsure by about 0.2 eV (11 to 27%), from the choice of bonds. In films with a metal, a harder search moved values by up to 0.4 eV (about half their size), and a large molecule's typical ones by far more."], "members": [{"member": "Si–CH₃", "r²SCAN+rVV10": 1.4, "r²SCAN": 1.6, "rev-vdW-DF2": 1.38, "PBE0-D3(BJ)": 1.54}, {"member": "Si–O", "r²SCAN+rVV10": 0.51, "r²SCAN": 0.69, "rev-vdW-DF2": 0.56, "PBE0-D3(BJ)": 0.59}], "agreement": {"margin": 0.1, "all methods": {"on_each_member's_sign": {"agree": 2, "disagree": 0}, "on_each_pair's_order": {"agree": 1, "disagree": 0}}, "r²SCAN against r²SCAN+rVV10": {"on_each_member's_sign": {"agree": 2, "disagree": 0}, "on_each_pair's_order": {"agree": 1, "disagree": 0}, "mean_difference": 0.19, "mean_absolute_difference_as_percent_of_the_mean_size": 19.9, "mean_absolute_difference_in_changes_between_members_as_percent_of_their_mean_size": 2.2}, "rev-vdW-DF2 against r²SCAN+rVV10": {"on_each_member's_sign": {"agree": 2, "disagree": 0}, "on_each_pair's_order": {"agree": 1, "disagree": 0}, "mean_difference": 0.015, "mean_absolute_difference_as_percent_of_the_mean_size": 3.7, "mean_absolute_difference_in_changes_between_members_as_percent_of_their_mean_size": 7.9}, "PBE0-D3(BJ) against r²SCAN+rVV10": {"on_each_member's_sign": {"agree": 2, "disagree": 0}, "on_each_pair's_order": {"agree": 1, "disagree": 0}, "mean_difference": 0.11, "mean_absolute_difference_as_percent_of_the_mean_size": 11.5, "mean_absolute_difference_in_changes_between_members_as_percent_of_their_mean_size": 6.7}}}, {"quantity": "the barrier at the bond with the lowest top, in eV", "methods_and_checks": ["Plane-wave PAW DFT in VASP 6.6.1, at Γ, in periodic amorphous cells with no surface, which a learned potential quenched or annealed and DFT relaxed. The learned potential PET-MAD searched the bonds, and r²SCAN+rVV10 repeated a few. The other methods are single points at its structures. A molecule H–Y splits across a bond M–X, to give M–Y and X–H. It reacts, with no second one to help it, and energies have no zero-point term. A top is a path's highest saddle, and its barrier counts from the lowest minimum found before it, inside the film. A lowest value is among the few bonds that DFT repeated, and a typical one is a mean over about three near the potential's median. Energies over the free gas include the strain of making room in a cell of fixed volume, which a surface would spare, and which can outweigh the bonds' own energies in a dense film or for a large molecule. At a metal, Y usually ends among several cations, of which M is only one and needn't be the nearest, so a film's different bonds can give much the same products. In a silicate X may have no second Si, so that the reaction there cuts no bridge between two Si. These reactions missed our thin check against measurements: the lowest energies of reaction were about 1.1 eV (530%) too low, the measured ones lay between our lowest and typical ones, and one of three orders was wrong. In small molecules all four functionals put such tops about 0.2 eV (15%) under CCSD(T)'s, so their agreement doesn't bound the error. A typical value is also unsure by about 0.2 eV (11 to 27%), from the choice of bonds. In films with a metal, a harder search moved values by up to 0.4 eV (about half their size), and a large molecule's typical ones by far more."], "members": [{"member": "Si–CH₃", "r²SCAN+rVV10": 1.81, "r²SCAN": 1.88, "rev-vdW-DF2": 1.76, "PBE0-D3(BJ)": 1.93}, {"member": "Si–O", "r²SCAN+rVV10": 0.93, "r²SCAN": 0.97, "rev-vdW-DF2": 0.94, "PBE0-D3(BJ)": 0.97}], "agreement": {"margin": 0.1, "all methods": {"on_each_member's_sign": {"agree": 2, "disagree": 0}, "on_each_pair's_order": {"agree": 1, "disagree": 0}}, "r²SCAN against r²SCAN+rVV10": {"on_each_member's_sign": {"agree": 2, "disagree": 0}, "on_each_pair's_order": {"agree": 1, "disagree": 0}, "mean_difference": 0.055, "mean_absolute_difference_as_percent_of_the_mean_size": 4.0, "mean_absolute_difference_in_changes_between_members_as_percent_of_their_mean_size": 3.4}, "rev-vdW-DF2 against r²SCAN+rVV10": {"on_each_member's_sign": {"agree": 2, "disagree": 0}, "on_each_pair's_order": {"agree": 1, "disagree": 0}, "mean_difference": -0.02, "mean_absolute_difference_as_percent_of_the_mean_size": 2.2, "mean_absolute_difference_in_changes_between_members_as_percent_of_their_mean_size": 6.8}, "PBE0-D3(BJ) against r²SCAN+rVV10": {"on_each_member's_sign": {"agree": 2, "disagree": 0}, "on_each_pair's_order": {"agree": 1, "disagree": 0}, "mean_difference": 0.08, "mean_absolute_difference_as_percent_of_the_mean_size": 5.8, "mean_absolute_difference_in_changes_between_members_as_percent_of_their_mean_size": 9.1}}}, {"quantity": "the lowest energy of reaction, in eV", "methods_and_checks": ["Plane-wave PAW DFT in VASP 6.6.1, at Γ, in periodic amorphous cells with no surface, which a learned potential quenched or annealed and DFT relaxed. The learned potential PET-MAD searched the bonds, and r²SCAN+rVV10 repeated a few. The other methods are single points at its structures. A molecule H–Y splits across a bond M–X, to give M–Y and X–H. It reacts, with no second one to help it, and energies have no zero-point term. A top is a path's highest saddle, and its barrier counts from the lowest minimum found before it, inside the film. A lowest value is among the few bonds that DFT repeated, and a typical one is a mean over about three near the potential's median. Energies over the free gas include the strain of making room in a cell of fixed volume, which a surface would spare, and which can outweigh the bonds' own energies in a dense film or for a large molecule. At a metal, Y usually ends among several cations, of which M is only one and needn't be the nearest, so a film's different bonds can give much the same products. In a silicate X may have no second Si, so that the reaction there cuts no bridge between two Si. These reactions missed our thin check against measurements: the lowest energies of reaction were about 1.1 eV (530%) too low, the measured ones lay between our lowest and typical ones, and one of three orders was wrong. In small molecules all four functionals put such tops about 0.2 eV (15%) under CCSD(T)'s, so their agreement doesn't bound the error. A typical value is also unsure by about 0.2 eV (11 to 27%), from the choice of bonds. In films with a metal, a harder search moved values by up to 0.4 eV (about half their size), and a large molecule's typical ones by far more."], "members": [{"member": "Si–CH₃", "r²SCAN+rVV10": -1.43, "r²SCAN": -1.52, "rev-vdW-DF2": -1.35, "PBE0-D3(BJ)": -1.3}, {"member": "Si–O", "r²SCAN+rVV10": -0.76, "r²SCAN": -0.64, "rev-vdW-DF2": -0.74, "PBE0-D3(BJ)": -0.72}], "agreement": {"margin": 0.1, "all methods": {"on_each_member's_sign": {"agree": 2, "disagree": 0}, "on_each_pair's_order": {"agree": 1, "disagree": 0}}, "r²SCAN against r²SCAN+rVV10": {"on_each_member's_sign": {"agree": 2, "disagree": 0}, "on_each_pair's_order": {"agree": 1, "disagree": 0}, "mean_difference": 0.015, "mean_absolute_difference_as_percent_of_the_mean_size": 9.6, "mean_absolute_difference_in_changes_between_members_as_percent_of_their_mean_size": 31.3}, "rev-vdW-DF2 against r²SCAN+rVV10": {"on_each_member's_sign": {"agree": 2, "disagree": 0}, "on_each_pair's_order": {"agree": 1, "disagree": 0}, "mean_difference": 0.05, "mean_absolute_difference_as_percent_of_the_mean_size": 4.6, "mean_absolute_difference_in_changes_between_members_as_percent_of_their_mean_size": 9.0}, "PBE0-D3(BJ) against r²SCAN+rVV10": {"on_each_member's_sign": {"agree": 2, "disagree": 0}, "on_each_pair's_order": {"agree": 1, "disagree": 0}, "mean_difference": 0.085, "mean_absolute_difference_as_percent_of_the_mean_size": 7.8, "mean_absolute_difference_in_changes_between_members_as_percent_of_their_mean_size": 13.4}}}, {"quantity": "a typical top over the free gas, in eV", "methods_and_checks": ["Plane-wave PAW DFT in VASP 6.6.1, at Γ, in periodic amorphous cells with no surface, which a learned potential quenched or annealed and DFT relaxed. The learned potential PET-MAD searched the bonds, and r²SCAN+rVV10 repeated a few. The other methods are single points at its structures. A molecule H–Y splits across a bond M–X, to give M–Y and X–H. It reacts, with no second one to help it, and energies have no zero-point term. A top is a path's highest saddle, and its barrier counts from the lowest minimum found before it, inside the film. A lowest value is among the few bonds that DFT repeated, and a typical one is a mean over about three near the potential's median. Energies over the free gas include the strain of making room in a cell of fixed volume, which a surface would spare, and which can outweigh the bonds' own energies in a dense film or for a large molecule. At a metal, Y usually ends among several cations, of which M is only one and needn't be the nearest, so a film's different bonds can give much the same products. In a silicate X may have no second Si, so that the reaction there cuts no bridge between two Si. These reactions missed our thin check against measurements: the lowest energies of reaction were about 1.1 eV (530%) too low, the measured ones lay between our lowest and typical ones, and one of three orders was wrong. In small molecules all four functionals put such tops about 0.2 eV (15%) under CCSD(T)'s, so their agreement doesn't bound the error. A typical value is also unsure by about 0.2 eV (11 to 27%), from the choice of bonds. In films with a metal, a harder search moved values by up to 0.4 eV (about half their size), and a large molecule's typical ones by far more."], "members": [{"member": "Si–CH₃", "note": "It's over 3 bonds.", "r²SCAN+rVV10": 1.71, "r²SCAN": 1.88, "rev-vdW-DF2": 1.74, "PBE0-D3(BJ)": 1.86}, {"member": "Si–O", "note": "It's over 3 bonds. A doubt at one of them: The path's stretches weren't all joined by saddles' own descents, so it may have a further hump.", "r²SCAN+rVV10": 1.38, "r²SCAN": 1.57, "rev-vdW-DF2": 1.39, "PBE0-D3(BJ)": 1.5}], "agreement": {"margin": 0.1, "all methods": {"on_each_member's_sign": {"agree": 2, "disagree": 0}, "on_each_pair's_order": {"agree": 1, "disagree": 0}}, "r²SCAN against r²SCAN+rVV10": {"on_each_member's_sign": {"agree": 2, "disagree": 0}, "on_each_pair's_order": {"agree": 1, "disagree": 0}, "mean_difference": 0.18, "mean_absolute_difference_as_percent_of_the_mean_size": 11.7, "mean_absolute_difference_in_changes_between_members_as_percent_of_their_mean_size": 6.1}, "rev-vdW-DF2 against r²SCAN+rVV10": {"on_each_member's_sign": {"agree": 2, "disagree": 0}, "on_each_pair's_order": {"agree": 1, "disagree": 0}, "mean_difference": 0.02, "mean_absolute_difference_as_percent_of_the_mean_size": 1.3, "mean_absolute_difference_in_changes_between_members_as_percent_of_their_mean_size": 6.1}, "PBE0-D3(BJ) against r²SCAN+rVV10": {"on_each_member's_sign": {"agree": 2, "disagree": 0}, "on_each_pair's_order": {"agree": 1, "disagree": 0}, "mean_difference": 0.135, "mean_absolute_difference_as_percent_of_the_mean_size": 8.7, "mean_absolute_difference_in_changes_between_members_as_percent_of_their_mean_size": 9.1}}}, {"quantity": "a typical barrier, in eV", "methods_and_checks": ["Plane-wave PAW DFT in VASP 6.6.1, at Γ, in periodic amorphous cells with no surface, which a learned potential quenched or annealed and DFT relaxed. The learned potential PET-MAD searched the bonds, and r²SCAN+rVV10 repeated a few. The other methods are single points at its structures. A molecule H–Y splits across a bond M–X, to give M–Y and X–H. It reacts, with no second one to help it, and energies have no zero-point term. A top is a path's highest saddle, and its barrier counts from the lowest minimum found before it, inside the film. A lowest value is among the few bonds that DFT repeated, and a typical one is a mean over about three near the potential's median. Energies over the free gas include the strain of making room in a cell of fixed volume, which a surface would spare, and which can outweigh the bonds' own energies in a dense film or for a large molecule. At a metal, Y usually ends among several cations, of which M is only one and needn't be the nearest, so a film's different bonds can give much the same products. In a silicate X may have no second Si, so that the reaction there cuts no bridge between two Si. These reactions missed our thin check against measurements: the lowest energies of reaction were about 1.1 eV (530%) too low, the measured ones lay between our lowest and typical ones, and one of three orders was wrong. In small molecules all four functionals put such tops about 0.2 eV (15%) under CCSD(T)'s, so their agreement doesn't bound the error. A typical value is also unsure by about 0.2 eV (11 to 27%), from the choice of bonds. In films with a metal, a harder search moved values by up to 0.4 eV (about half their size), and a large molecule's typical ones by far more."], "members": [{"member": "Si–CH₃", "note": "It's over 3 bonds.", "r²SCAN+rVV10": 2.13, "r²SCAN": 2.16, "rev-vdW-DF2": 2.12, "PBE0-D3(BJ)": 2.23}, {"member": "Si–O", "note": "It's over 3 bonds. A doubt at one of them: The path's stretches weren't all joined by saddles' own descents, so it may have a further hump.", "r²SCAN+rVV10": 1.8, "r²SCAN": 1.83, "rev-vdW-DF2": 1.72, "PBE0-D3(BJ)": 1.84}], "agreement": {"margin": 0.1, "all methods": {"on_each_member's_sign": {"agree": 2, "disagree": 0}, "on_each_pair's_order": {"agree": 1, "disagree": 0}}, "r²SCAN against r²SCAN+rVV10": {"on_each_member's_sign": {"agree": 2, "disagree": 0}, "on_each_pair's_order": {"agree": 1, "disagree": 0}, "mean_difference": 0.03, "mean_absolute_difference_as_percent_of_the_mean_size": 1.5, "mean_absolute_difference_in_changes_between_members_as_percent_of_their_mean_size": 0.0}, "rev-vdW-DF2 against r²SCAN+rVV10": {"on_each_member's_sign": {"agree": 2, "disagree": 0}, "on_each_pair's_order": {"agree": 1, "disagree": 0}, "mean_difference": -0.045, "mean_absolute_difference_as_percent_of_the_mean_size": 2.3, "mean_absolute_difference_in_changes_between_members_as_percent_of_their_mean_size": 21.2}, "PBE0-D3(BJ) against r²SCAN+rVV10": {"on_each_member's_sign": {"agree": 2, "disagree": 0}, "on_each_pair's_order": {"agree": 1, "disagree": 0}, "mean_difference": 0.07, "mean_absolute_difference_as_percent_of_the_mean_size": 3.6, "mean_absolute_difference_in_changes_between_members_as_percent_of_their_mean_size": 18.2}}}, {"quantity": "a typical energy of reaction, in eV", "methods_and_checks": ["Plane-wave PAW DFT in VASP 6.6.1, at Γ, in periodic amorphous cells with no surface, which a learned potential quenched or annealed and DFT relaxed. The learned potential PET-MAD searched the bonds, and r²SCAN+rVV10 repeated a few. The other methods are single points at its structures. A molecule H–Y splits across a bond M–X, to give M–Y and X–H. It reacts, with no second one to help it, and energies have no zero-point term. A top is a path's highest saddle, and its barrier counts from the lowest minimum found before it, inside the film. A lowest value is among the few bonds that DFT repeated, and a typical one is a mean over about three near the potential's median. Energies over the free gas include the strain of making room in a cell of fixed volume, which a surface would spare, and which can outweigh the bonds' own energies in a dense film or for a large molecule. At a metal, Y usually ends among several cations, of which M is only one and needn't be the nearest, so a film's different bonds can give much the same products. In a silicate X may have no second Si, so that the reaction there cuts no bridge between two Si. These reactions missed our thin check against measurements: the lowest energies of reaction were about 1.1 eV (530%) too low, the measured ones lay between our lowest and typical ones, and one of three orders was wrong. In small molecules all four functionals put such tops about 0.2 eV (15%) under CCSD(T)'s, so their agreement doesn't bound the error. A typical value is also unsure by about 0.2 eV (11 to 27%), from the choice of bonds. In films with a metal, a harder search moved values by up to 0.4 eV (about half their size), and a large molecule's typical ones by far more."], "members": [{"member": "Si–CH₃", "note": "It's over 3 bonds.", "r²SCAN+rVV10": -1.14, "r²SCAN": -1.21, "rev-vdW-DF2": -1.03, "PBE0-D3(BJ)": -1.01}, {"member": "Si–O", "note": "It's over 3 bonds.", "r²SCAN+rVV10": 0.24, "r²SCAN": 0.44, "rev-vdW-DF2": 0.34, "PBE0-D3(BJ)": 0.33}], "agreement": {"margin": 0.1, "all methods": {"on_each_member's_sign": {"agree": 2, "disagree": 0}, "on_each_pair's_order": {"agree": 1, "disagree": 0}}, "r²SCAN against r²SCAN+rVV10": {"on_each_member's_sign": {"agree": 2, "disagree": 0}, "on_each_pair's_order": {"agree": 1, "disagree": 0}, "mean_difference": 0.065, "mean_absolute_difference_as_percent_of_the_mean_size": 19.6, "mean_absolute_difference_in_changes_between_members_as_percent_of_their_mean_size": 19.6}, "rev-vdW-DF2 against r²SCAN+rVV10": {"on_each_member's_sign": {"agree": 2, "disagree": 0}, "on_each_pair's_order": {"agree": 1, "disagree": 0}, "mean_difference": 0.105, "mean_absolute_difference_as_percent_of_the_mean_size": 15.2, "mean_absolute_difference_in_changes_between_members_as_percent_of_their_mean_size": 0.7}, "PBE0-D3(BJ) against r²SCAN+rVV10": {"on_each_member's_sign": {"agree": 2, "disagree": 0}, "on_each_pair's_order": {"agree": 1, "disagree": 0}, "mean_difference": 0.11, "mean_absolute_difference_as_percent_of_the_mean_size": 15.9, "mean_absolute_difference_in_changes_between_members_as_percent_of_their_mean_size": 2.9}}}]}